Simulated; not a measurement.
{"series": "A film of tetragonal (P4mm) PbZr₀.₅Ti₀.₅O₃ (001), 17 cation planes thick, at the polar bulk's lattice, between Ir-ended IrAl(001) electrodes", "what_changes": "the film's endings", "about": "These values are gathered from the members' own records, and the series may have further members that aren't given here. A pair of members is compared in the methods that have both. The methods disagree on it if two put it in opposite orders, each by more than any stated margin, and it's otherwise too close to tell if one is within that margin. Signs are counted likewise. A percentage is null where the mean size is within the margin. Agreement between methods doesn't show that they're right.", "quantities": [{"quantity": "the electron barrier at the top electrode, with the polarisation pointing towards it, with HSE06's band edges, in eV", "methods_and_checks": ["Each is a shorted, periodic stack at 0 K, relaxed in r²SCAN+rVV10 in VASP from one domain, with interfaces that the learned potential PET-MAD proposed. The other methods are single points on that structure. The electrodes are strained onto the film, by amounts and in cells that can differ between members. An alloy is one ordered arrangement. A stack with an electrode of pure Fe, Co or Ni has collinear spin, and any other has no spin, even if it's magnetic. A barrier is the distance from the Fermi level to the film's band edge, extrapolated to its outermost cations along the straight line of the electrostatic potential at its middle's atoms, whose slope is the field. In a polar (001) fluorite that line is fitted with a tail from each face, which falls to 31% a plane, so its field is the one that the middle would have without the faces' distortions. The values with HSE06's edges are r²SCAN+rVV10's, moved by HSE06's shift of the edge in the film's bulk, so for one bulk their changes are r²SCAN+rVV10's own. These ideal interfaces miss our marks against measured ones, which are rough, oxidised and full of defects. Our 52 barriers with HSE06's edges are a mean of 0.6 eV (28%) off, counting three that we couldn't calculate as wholly wrong, and their changes between electrodes 0.47 eV (94%), with 71% of signs right. In GaN the Fermi level always came out too near the valence band, by up to 1.2 eV. In our own tests, HSE06 in the whole stack differed from its edges alone by a mean of 0.15 eV, and by up to 0.7 (25%). An electrode twice as thick moved two stacks' barriers by up to 0.07 eV (3%), and Quantum ESPRESSO matched VASP's PBEsol barriers to a mean of 0.01 eV (under 1%). Faces of nearly the same energy can have very different barriers, and the search can miss a lower one. Between HfO₂, Hf₀.₅Zr₀.₅O₂ and ZrO₂ on one electrode, beyond the usual shift between those films, 30% of the barriers differed by over 0.25 eV (14% of their mean), and the worst by 2.5 eV, which can reverse the change on switching. So such a difference may come from the face that was found, and not from the film or electrode."], "members": [{"member": "ending in (Zr,Ti)O₂", "note": "It has doubts on the k-mesh. "}, {"member": "ending in PbO", "note": "Symmetry holds its faces, which may be at a saddle point.", "HSE06's edges on r²SCAN+rVV10's line-up": 1.62}]}, {"quantity": "the electron barrier at the top electrode, with the polarisation pointing towards it, in eV", "methods_and_checks": ["Each is a shorted, periodic stack at 0 K, relaxed in r²SCAN+rVV10 in VASP from one domain, with interfaces that the learned potential PET-MAD proposed. The other methods are single points on that structure. The electrodes are strained onto the film, by amounts and in cells that can differ between members. An alloy is one ordered arrangement. A stack with an electrode of pure Fe, Co or Ni has collinear spin, and any other has no spin, even if it's magnetic. A barrier is the distance from the Fermi level to the film's band edge, extrapolated to its outermost cations along the straight line of the electrostatic potential at its middle's atoms, whose slope is the field. In a polar (001) fluorite that line is fitted with a tail from each face, which falls to 31% a plane, so its field is the one that the middle would have without the faces' distortions. These ideal interfaces miss our marks against measured ones, which are rough, oxidised and full of defects. Our 52 barriers with HSE06's edges are a mean of 0.6 eV (28%) off, counting three that we couldn't calculate as wholly wrong, and their changes between electrodes 0.47 eV (94%), with 71% of signs right. In GaN the Fermi level always came out too near the valence band, by up to 1.2 eV. In our own tests, HSE06 in the whole stack differed from its edges alone by a mean of 0.15 eV, and by up to 0.7 (25%). An electrode twice as thick moved two stacks' barriers by up to 0.07 eV (3%), and Quantum ESPRESSO matched VASP's PBEsol barriers to a mean of 0.01 eV (under 1%). Faces of nearly the same energy can have very different barriers, and the search can miss a lower one. Between HfO₂, Hf₀.₅Zr₀.₅O₂ and ZrO₂ on one electrode, beyond the usual shift between those films, 30% of the barriers differed by over 0.25 eV (14% of their mean), and the worst by 2.5 eV, which can reverse the change on switching. So such a difference may come from the face that was found, and not from the film or electrode."], "members": [{"member": "ending in (Zr,Ti)O₂", "note": "It has doubts on the k-mesh. ", "r²SCAN+rVV10": -0.24, "PBEsol": -0.26, "LDA": -0.26, "RPBE": -0.25, "TASK": -0.19}, {"member": "ending in PbO", "note": "Symmetry holds its faces, which may be at a saddle point.", "r²SCAN+rVV10": 1.32, "PBEsol": 1.05, "LDA": 0.98, "RPBE": 1.1, "TASK": 1.52}], "agreement": {"all methods": {"on_each_member's_sign": {"agree": 2, "disagree": 0}, "on_each_pair's_order": {"agree": 1, "disagree": 0}}, "PBEsol against r²SCAN+rVV10": {"on_each_member's_sign": {"agree": 2, "disagree": 0}, "on_each_pair's_order": {"agree": 1, "disagree": 0}, "mean_difference": -0.145, "mean_absolute_difference_as_percent_of_the_mean_size": 18.6, "mean_absolute_difference_in_changes_between_members_as_percent_of_their_mean_size": 16.0}, "LDA against r²SCAN+rVV10": {"on_each_member's_sign": {"agree": 2, "disagree": 0}, "on_each_pair's_order": {"agree": 1, "disagree": 0}, "mean_absolute_difference_as_percent_of_the_mean_size": 23.1, "mean_absolute_difference_in_changes_between_members_as_percent_of_their_mean_size": 20.5}, "RPBE against r²SCAN+rVV10": {"on_each_member's_sign": {"agree": 2, "disagree": 0}, "on_each_pair's_order": {"agree": 1, "disagree": 0}, "mean_difference": -0.115, "mean_absolute_difference_as_percent_of_the_mean_size": 14.7, "mean_absolute_difference_in_changes_between_members_as_percent_of_their_mean_size": 13.5}, "TASK against r²SCAN+rVV10": {"on_each_member's_sign": {"agree": 2, "disagree": 0}, "on_each_pair's_order": {"agree": 1, "disagree": 0}, "mean_difference": 0.125, "mean_absolute_difference_as_percent_of_the_mean_size": 16.0, "mean_absolute_difference_in_changes_between_members_as_percent_of_their_mean_size": 9.6}}}, {"quantity": "the electron barrier at the top electrode, with the polarisation pointing away from it, with HSE06's band edges, in eV", "methods_and_checks": ["Each is a shorted, periodic stack at 0 K, relaxed in r²SCAN+rVV10 in VASP from one domain, with interfaces that the learned potential PET-MAD proposed. The other methods are single points on that structure. The electrodes are strained onto the film, by amounts and in cells that can differ between members. An alloy is one ordered arrangement. A stack with an electrode of pure Fe, Co or Ni has collinear spin, and any other has no spin, even if it's magnetic. A barrier is the distance from the Fermi level to the film's band edge, extrapolated to its outermost cations along the straight line of the electrostatic potential at its middle's atoms, whose slope is the field. In a polar (001) fluorite that line is fitted with a tail from each face, which falls to 31% a plane, so its field is the one that the middle would have without the faces' distortions. The values with HSE06's edges are r²SCAN+rVV10's, moved by HSE06's shift of the edge in the film's bulk, so for one bulk their changes are r²SCAN+rVV10's own. These ideal interfaces miss our marks against measured ones, which are rough, oxidised and full of defects. Our 52 barriers with HSE06's edges are a mean of 0.6 eV (28%) off, counting three that we couldn't calculate as wholly wrong, and their changes between electrodes 0.47 eV (94%), with 71% of signs right. In GaN the Fermi level always came out too near the valence band, by up to 1.2 eV. In our own tests, HSE06 in the whole stack differed from its edges alone by a mean of 0.15 eV, and by up to 0.7 (25%). An electrode twice as thick moved two stacks' barriers by up to 0.07 eV (3%), and Quantum ESPRESSO matched VASP's PBEsol barriers to a mean of 0.01 eV (under 1%). Faces of nearly the same energy can have very different barriers, and the search can miss a lower one. Between HfO₂, Hf₀.₅Zr₀.₅O₂ and ZrO₂ on one electrode, beyond the usual shift between those films, 30% of the barriers differed by over 0.25 eV (14% of their mean), and the worst by 2.5 eV, which can reverse the change on switching. So such a difference may come from the face that was found, and not from the film or electrode."], "members": [{"member": "ending in (Zr,Ti)O₂", "note": "It has doubts on the k-mesh. ", "HSE06's edges on r²SCAN+rVV10's line-up": 1.45}, {"member": "ending in PbO", "note": "Symmetry holds its faces, which may be at a saddle point.", "HSE06's edges on r²SCAN+rVV10's line-up": 1.44}]}, {"quantity": "the electron barrier at the top electrode, with the polarisation pointing away from it, in eV", "methods_and_checks": ["Each is a shorted, periodic stack at 0 K, relaxed in r²SCAN+rVV10 in VASP from one domain, with interfaces that the learned potential PET-MAD proposed. The other methods are single points on that structure. The electrodes are strained onto the film, by amounts and in cells that can differ between members. An alloy is one ordered arrangement. A stack with an electrode of pure Fe, Co or Ni has collinear spin, and any other has no spin, even if it's magnetic. A barrier is the distance from the Fermi level to the film's band edge, extrapolated to its outermost cations along the straight line of the electrostatic potential at its middle's atoms, whose slope is the field. In a polar (001) fluorite that line is fitted with a tail from each face, which falls to 31% a plane, so its field is the one that the middle would have without the faces' distortions. These ideal interfaces miss our marks against measured ones, which are rough, oxidised and full of defects. Our 52 barriers with HSE06's edges are a mean of 0.6 eV (28%) off, counting three that we couldn't calculate as wholly wrong, and their changes between electrodes 0.47 eV (94%), with 71% of signs right. In GaN the Fermi level always came out too near the valence band, by up to 1.2 eV. In our own tests, HSE06 in the whole stack differed from its edges alone by a mean of 0.15 eV, and by up to 0.7 (25%). An electrode twice as thick moved two stacks' barriers by up to 0.07 eV (3%), and Quantum ESPRESSO matched VASP's PBEsol barriers to a mean of 0.01 eV (under 1%). Faces of nearly the same energy can have very different barriers, and the search can miss a lower one. Between HfO₂, Hf₀.₅Zr₀.₅O₂ and ZrO₂ on one electrode, beyond the usual shift between those films, 30% of the barriers differed by over 0.25 eV (14% of their mean), and the worst by 2.5 eV, which can reverse the change on switching. So such a difference may come from the face that was found, and not from the film or electrode."]}, {"quantity": "the upward polarisation in the film's middle, as a share of the bulk's at the same strain, after relaxing from the upward state", "methods_and_checks": ["Each is a shorted, periodic stack at 0 K, relaxed in r²SCAN+rVV10 in VASP from one domain, with interfaces that the learned potential PET-MAD proposed. The other methods are single points on that structure. The electrodes are strained onto the film, by amounts and in cells that can differ between members. An alloy is one ordered arrangement. A stack with an electrode of pure Fe, Co or Ni has collinear spin, and any other has no spin, even if it's magnetic. The barriers' changes on switching also miss our mark. Eight are a mean of 0.7 eV (130%) from measured ones, which is worse than guessing no change. SrRuO₃'s screening length on BaTiO₃ is 2.1 and 3.4 times two measured ones. An electrode twice as thick moved two stacks' changes by 0.05 eV (14 and 10%). Faces of nearly the same energy can have very different barriers, and the search can miss a lower one. Between HfO₂, Hf₀.₅Zr₀.₅O₂ and ZrO₂ on one electrode, beyond the usual shift between those films, 30% of the barriers differed by over 0.25 eV (14% of their mean), and the worst by 2.5 eV, which can reverse the change on switching. So such a difference may come from the face that was found, and not from the film or electrode."], "members": [{"member": "ending in (Zr,Ti)O₂", "note": "It has doubts on the k-mesh. ", "r²SCAN+rVV10": 0.88}, {"member": "ending in PbO", "note": "Symmetry holds its faces, which may be at a saddle point.", "r²SCAN+rVV10": 1.02}]}, {"quantity": "the top electrode's electron barrier with the polarisation pointing away from it, less that with it pointing towards it, in eV", "methods_and_checks": ["Each is a shorted, periodic stack at 0 K, relaxed in r²SCAN+rVV10 in VASP from one domain, with interfaces that the learned potential PET-MAD proposed. The other methods are single points on that structure. The electrodes are strained onto the film, by amounts and in cells that can differ between members. An alloy is one ordered arrangement. A stack with an electrode of pure Fe, Co or Ni has collinear spin, and any other has no spin, even if it's magnetic. A barrier is the distance from the Fermi level to the film's band edge, extrapolated to its outermost cations along the straight line of the electrostatic potential at its middle's atoms, whose slope is the field. In a polar (001) fluorite that line is fitted with a tail from each face, which falls to 31% a plane, so its field is the one that the middle would have without the faces' distortions. A cubic electrode on a perovskite starts from one registry in both polarities, and otherwise each polarity has its own lowest interfaces. A change in their bonding can outweigh the imperfect screening, and reverse the sign. The barriers' changes on switching also miss our mark. Eight are a mean of 0.7 eV (130%) from measured ones, which is worse than guessing no change. SrRuO₃'s screening length on BaTiO₃ is 2.1 and 3.4 times two measured ones. An electrode twice as thick moved two stacks' changes by 0.05 eV (14 and 10%). Faces of nearly the same energy can have very different barriers, and the search can miss a lower one. Between HfO₂, Hf₀.₅Zr₀.₅O₂ and ZrO₂ on one electrode, beyond the usual shift between those films, 30% of the barriers differed by over 0.25 eV (14% of their mean), and the worst by 2.5 eV, which can reverse the change on switching. So such a difference may come from the face that was found, and not from the film or electrode."], "members": [{"member": "ending in (Zr,Ti)O₂", "note": "It has doubts on the k-mesh. "}, {"member": "ending in PbO", "note": "Symmetry holds its faces, which may be at a saddle point."}]}, {"quantity": "the top electrode's effective screening length, in Å", "methods_and_checks": ["Each is a shorted, periodic stack at 0 K, relaxed in r²SCAN+rVV10 in VASP from one domain, with interfaces that the learned potential PET-MAD proposed. The other methods are single points on that structure. The electrodes are strained onto the film, by amounts and in cells that can differ between members. An alloy is one ordered arrangement. A stack with an electrode of pure Fe, Co or Ni has collinear spin, and any other has no spin, even if it's magnetic. A barrier is the distance from the Fermi level to the film's band edge, extrapolated to its outermost cations along the straight line of the electrostatic potential at its middle's atoms, whose slope is the field. In a polar (001) fluorite that line is fitted with a tail from each face, which falls to 31% a plane, so its field is the one that the middle would have without the faces' distortions. The effective screening length is ε₀ times the barrier's change on switching, over the displacement field's. A cubic electrode on a perovskite starts from one registry in both polarities, and otherwise each polarity has its own lowest interfaces. A change in their bonding can outweigh the imperfect screening, and reverse the sign. The barriers' changes on switching also miss our mark. Eight are a mean of 0.7 eV (130%) from measured ones, which is worse than guessing no change. SrRuO₃'s screening length on BaTiO₃ is 2.1 and 3.4 times two measured ones. An electrode twice as thick moved two stacks' changes by 0.05 eV (14 and 10%). Faces of nearly the same energy can have very different barriers, and the search can miss a lower one. Between HfO₂, Hf₀.₅Zr₀.₅O₂ and ZrO₂ on one electrode, beyond the usual shift between those films, 30% of the barriers differed by over 0.25 eV (14% of their mean), and the worst by 2.5 eV, which can reverse the change on switching. So such a difference may come from the face that was found, and not from the film or electrode."], "members": [{"member": "ending in (Zr,Ti)O₂", "note": "It has doubts on the k-mesh. "}, {"member": "ending in PbO", "note": "Symmetry holds its faces, which may be at a saddle point."}]}, {"quantity": "the field along the polarisation, in MV/cm", "methods_and_checks": ["Each is a shorted, periodic stack at 0 K, relaxed in r²SCAN+rVV10 in VASP from one domain, with interfaces that the learned potential PET-MAD proposed. The other methods are single points on that structure. The electrodes are strained onto the film, by amounts and in cells that can differ between members. An alloy is one ordered arrangement. A stack with an electrode of pure Fe, Co or Ni has collinear spin, and any other has no spin, even if it's magnetic. A barrier is the distance from the Fermi level to the film's band edge, extrapolated to its outermost cations along the straight line of the electrostatic potential at its middle's atoms, whose slope is the field. In a polar (001) fluorite that line is fitted with a tail from each face, which falls to 31% a plane, so its field is the one that the middle would have without the faces' distortions. A cubic electrode on a perovskite starts from one registry in both polarities, and otherwise each polarity has its own lowest interfaces. A change in their bonding can outweigh the imperfect screening, and reverse the sign. The barriers' changes on switching also miss our mark. Eight are a mean of 0.7 eV (130%) from measured ones, which is worse than guessing no change. SrRuO₃'s screening length on BaTiO₃ is 2.1 and 3.4 times two measured ones. An electrode twice as thick moved two stacks' changes by 0.05 eV (14 and 10%). Faces of nearly the same energy can have very different barriers, and the search can miss a lower one. Between HfO₂, Hf₀.₅Zr₀.₅O₂ and ZrO₂ on one electrode, beyond the usual shift between those films, 30% of the barriers differed by over 0.25 eV (14% of their mean), and the worst by 2.5 eV, which can reverse the change on switching. So such a difference may come from the face that was found, and not from the film or electrode."], "members": [{"member": "ending in (Zr,Ti)O₂", "note": "It has doubts on the k-mesh. "}, {"member": "ending in PbO", "note": "Symmetry holds its faces, which may be at a saddle point."}]}]}